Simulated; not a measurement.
{"material": "amorphous SiO₂/largely crystalline HfO₂ with an oxide layer of 75% P and 25% Ta", "family": "dipole layers between amorphous silica and largely crystalline hafnia", "design": {"dopant": "Ta", "codopant": "P", "share": 75}, "added_cations_1e14_per_cm2": {"P": 5.44, "Ta": 1.81}, "method": "Learned potentials made this structure. NEP89 quenched the two films, and PET-MAD relaxed them, and then, with every mass set to 25 u, melted the middle of the stack at 5000 K, held it at 3200 K for 4.5 ps, cooled it to 1400 K in 9 ps and then to 100 K, and relaxed it. r²SCAN at 500 eV (PAW, Γ point, dipole correction) then relaxed it for up to 12 steps, towards 0.12 eV/Å. Atoms tagged 0 stayed where the potentials put them, and those tagged 2 moved as one body. The undoped stacks' and crystalline oxides' values were calculated beforehand in the DFT code, with the same PAW files. A threshold shift is the vacuum step of a blank, which is the same stack with a layer of HfO₂, less this stack's. In trials with P alone, no chain of bonds joined the silica to the hafnia in 3 of 16 cells. The shift of such a cell is that of two separate faces with the oxide between them, and not of a bonded gate stack.", "check_against_measurements": "This method missed its check: for six elements, differences between mean shifts were 0.32 V off, where 0.25 was allowed and predicting no change gives 0.44. That supports a large change's direction, and not its size. The other quantities are unchecked.", "limits": "There is no silicon channel, gate metal or fixed charge, and the layer was put at the interface by hand. The potentials have no explicit long-range electrostatics. PET-MAD's energies favour large dipoles more than r²SCAN's do, so it probably exaggerates differences between layers. The slab's free faces can set its gap. The melt's height is fixed by an assumed volume for each oxide, which the added thickness mostly repeats.", "note": "This is one small glass. Its step scatters from glass to glass by 0.6 to 1.2 V, depending on the layer, so only the mean of many is a prediction. A state's shares are as the DFT code divides it among the atoms, and another division would give other shares.", "zero_of_the_shifts": "The blank only adds HfO₂ to HfO₂, which should shift nothing, yet its vacuum step lies 0.26 ± 0.05 V from that of the stack with no layer, for an unknown cause. So the zero of these shifts is unsure by about that much, and those from the blank were mostly more negative than the measured ones.", "r2SCAN": {"vacuum_step_hafnia_less_silica_eV": -0.435, "slab_gap_eV": 4.39, "highest_filled_state_shares": {"O": 0.94, "Si": 0.0, "Hf": 0.06, "P": 0.0, "Ta": 0.0}, "lowest_empty_state_shares": {"O": 0.38, "Si": 0.04, "Hf": 0.1, "P": 0.01, "Ta": 0.47}, "threshold_shift_V": -1.183, "largest_force_left_eV_per_angstrom": 0.119, "dopants": {"P": {"effective_coordination_number": 3.91, "oxygen_bond_angstrom": 1.535, "share_of_its_oxygens_on_Si": 0.22, "share_of_its_oxygens_on_Hf": 0.52}, "Ta": {"effective_coordination_number": 4.68, "oxygen_bond_angstrom": 1.912, "share_of_its_oxygens_on_Si": 0.11, "share_of_its_oxygens_on_Hf": 0.44}}, "Si_O_Si_bridges": 44, "oxygens_on_one_Si": 8, "O_O_bonds": 0}, "structure_from_the_learned_potentials": {"cell_angstrom": [10.5, 10.5, 30.0], "elements": "O O O O O O Si Si O Si Si O Si Si O O O Si O O O O O Si O Si O O O O O O Si O O Si Si Si O Si O O O O Si O O O Si O O Si Si Si O Si O O O Si O Si O O O Si O O O Si O O O Hf O Hf O O Hf O O O O O Hf Hf O O O O O O Hf O Hf O O O O Hf O O O O O O Hf Hf Hf Hf O O Hf O O O Hf Hf O O O Hf O O O Hf Hf Hf O Hf O O O Hf Hf O O Hf O O O O O Hf P O O P O O O O O O O O Ta Ta P O O O O O P P O O P O O O", "tags": "0100101101011100000011111000011001011101100101010000111000100011111111112112211222121222121121121111222111121211222221222121222221211211121121111111111111111111111111111111", "positions_angstrom": [[6.141, 8.973, 7.3], [0.148, 4.093, 12.586], [9.391, 1.949, 9.06], [10.166, 5.298, 6.254], [0.71, 7.834, 9.997], [6.963, 2.756, 8.412], [8.368, 3.185, 9.113], [9.161, 8.523, 13.798], [1.742, 6.793, 5.482], [4.701, 8.908, 10.494], [8.683, 5.002, 6.86], [9.171, 0.472, 11.122], [9.353, 3.748, 13.443], [3.631, 0.405, 14.396], [5.403, 3.307, 6.455], [3.148, 7.397, 7.659], [1.824, 9.548, 7.983], [3.17, 6.574, 6.254], [3.683, 3.306, 8.432], [4.172, 9.455, 9.049], [5.562, 10.16, 11.128], [9.293, 2.157, 13.34], [6.515, 5.317, 10.921], [3.085, 3.679, 9.895], [5.296, 7.413, 10.12], [0.199, 6.823, 6.004], [8.494, 9.266, 6.576], [4.538, 7.1, 5.526], [6.724, 8.22, 5.005], [3.091, 2.284, 10.742], [2.735, 3.973, 12.628], [7.877, 6.436, 6.639], [0.592, 8.653, 8.57], [1.586, 4.241, 10.242], [10.077, 9.801, 9.053], [9.062, 0.417, 9.52], [0.501, 7.574, 11.599], [5.687, 0.712, 12.382], [7.638, 0.006, 8.814], [2.814, 8.428, 13.061], [5.019, 2.207, 12.274], [3.407, 5.007, 6.506], [8.854, 4.558, 8.434], [1.337, 6.231, 11.936], [5.357, 8.448, 5.943], [1.342, 8.658, 12.467], [4.016, 9.436, 6.285], [2.852, 1.511, 13.476], [8.147, 7.855, 5.794], [7.968, 3.675, 6.175], [6.979, 1.038, 6.467], [7.304, 10.127, 7.288], [3.413, 2.515, 12.329], [5.291, 5.803, 9.923], [7.208, 0.982, 12.648], [4.506, 4.257, 7.421], [0.11, 7.644, 7.406], [5.345, 5.358, 8.335], [3.259, 7.074, 13.866], [3.329, 9.028, 7.734], [9.567, 7.525, 5.026], [6.842, 2.643, 6.803], [8.122, 3.484, 10.688], [9.295, 10.109, 13.564], [3.721, 8.595, 11.734], [8.777, 0.808, 12.645], [4.032, 4.924, 10.444], [7.703, 8.133, 14.324], [8.997, 5.891, 10.797], [1.448, 4.648, 11.836], [9.599, 7.712, 12.466], [0.456, 5.476, 16.394], [10.325, 3.588, 24.993], [2.019, 0.856, 17.477], [6.583, 7.843, 20.927], [10.323, 10.278, 23.468], [5.074, 9.16, 23.181], [3.308, 10.481, 21.301], [5.251, 6.338, 20.812], [5.073, 6.438, 22.982], [5.074, 3.909, 23.172], [6.821, 3.589, 24.991], [10.484, 2.438, 20.542], [8.573, 9.164, 23.175], [5.2, 1.333, 17.399], [6.823, 5.027, 23.462], [10.326, 6.394, 24.933], [10.321, 1.145, 24.945], [5.586, 5.418, 18.977], [1.572, 9.159, 23.176], [10.325, 10.427, 21.308], [4.521, 7.984, 19.409], [1.572, 7.686, 24.565], [0.071, 7.579, 21.056], [1.453, 6.123, 20.777], [8.574, 3.914, 23.179], [9.85, 1.576, 17.361], [8.645, 5.828, 19.37], [5.0, 8.272, 15.88], [6.78, 9.222, 19.464], [5.081, 1.188, 22.984], [8.573, 6.441, 22.979], [3.32, 8.834, 24.995], [1.186, 0.265, 19.182], [10.264, 5.086, 21.346], [1.037, 5.055, 19.067], [8.655, 1.278, 20.843], [1.573, 2.44, 24.57], [8.486, 6.848, 20.96], [5.073, 7.688, 24.568], [8.064, 4.592, 12.811], [5.341, 3.137, 19.95], [10.326, 5.025, 23.462], [3.324, 6.392, 24.937], [1.578, 6.436, 22.979], [10.322, 8.836, 24.992], [3.323, 10.273, 23.467], [1.635, 1.353, 20.924], [6.823, 6.395, 24.936], [6.824, 8.837, 24.994], [8.574, 1.193, 22.984], [4.736, 1.342, 20.804], [1.575, 3.906, 23.175], [6.869, 5.371, 21.419], [3.325, 3.586, 24.992], [3.324, 5.024, 23.462], [8.572, 7.691, 24.564], [5.075, 2.441, 24.566], [3.326, 1.144, 24.936], [9.547, 4.098, 19.535], [1.569, 1.186, 22.987], [3.746, 0.894, 15.954], [3.157, 6.973, 17.479], [6.824, 10.279, 23.469], [6.904, 7.444, 16.005], [6.97, 8.376, 17.736], [5.612, 0.337, 19.07], [8.574, 2.44, 24.57], [0.939, 10.227, 16.091], [8.042, 2.914, 20.071], [6.828, 1.146, 24.944], [8.68, 8.632, 19.945], [6.859, 0.248, 21.261], [0.113, 9.052, 19.726], [3.246, 8.125, 18.547], [9.388, 4.147, 15.006], [5.101, 0.13, 13.778], [9.492, 4.995, 16.327], [9.253, 4.065, 17.491], [3.079, 5.009, 15.921], [3.102, 9.45, 17.861], [3.479, 4.258, 18.594], [8.426, 0.267, 18.901], [3.138, 2.534, 21.108], [7.256, 1.176, 16.896], [1.636, 2.822, 17.07], [1.991, 4.576, 17.37], [4.022, 6.708, 15.577], [7.989, 4.951, 11.275], [10.176, 8.282, 15.142], [5.663, 5.883, 15.519], [2.865, 9.52, 14.251], [3.565, 1.537, 18.536], [3.357, 5.627, 21.256], [10.345, 9.225, 16.358], [8.627, 0.755, 17.412], [2.03, 7.855, 19.531], [0.037, 8.505, 17.677], [5.0, 4.03, 18.766], [8.499, 6.129, 16.244], [5.493, 3.314, 17.48], [8.925, 9.945, 16.484]]}, "structure_after_r2SCAN": {"cell_angstrom": [10.5, 10.5, 30.0], "elements": "O O O O O O Si Si O Si Si O Si Si O O O Si O O O O O Si O Si O O O O O O Si O O Si Si Si O Si O O O O Si O O O Si O O Si Si Si O Si O O O Si O Si O O O Si O O O Si O O O Hf O Hf O O Hf O O O O O Hf Hf O O O O O O Hf O Hf O O O O Hf O O O O O O Hf Hf Hf Hf O O Hf O O O Hf Hf O O O Hf O O O Hf Hf Hf O Hf O O O Hf Hf O O Hf O O O O O Hf P O O P O O O O O O O O Ta Ta P O O O O O P P O O P O O O", "tags": "0100101101011100000011111000011001011101100101010000111000100011111111112112211222121222121121121111222111121211222221222121222221211211121121111111111111111111111111111111", "positions_angstrom": [[6.141, 8.973, 7.3], [0.105, 4.058, 12.513], [9.391, 1.949, 9.06], [10.166, 5.298, 6.254], [0.698, 7.777, 9.941], [6.963, 2.756, 8.412], [8.368, 3.181, 9.106], [9.118, 8.429, 13.705], [1.742, 6.793, 5.482], [4.713, 8.895, 10.48], [8.683, 5.002, 6.86], [9.084, 0.434, 11.104], [9.327, 3.68, 13.377], [3.552, 0.285, 14.306], [5.403, 3.307, 6.455], [3.148, 7.397, 7.659], [1.824, 9.548, 7.983], [3.17, 6.574, 6.254], [3.683, 3.306, 8.432], [4.172, 9.455, 9.049], [5.601, 10.129, 11.098], [9.306, 2.093, 13.264], [6.461, 5.283, 10.936], [3.083, 3.654, 9.886], [5.304, 7.404, 10.102], [0.199, 6.823, 6.004], [8.494, 9.266, 6.576], [4.538, 7.1, 5.526], [6.724, 8.22, 5.005], [3.123, 2.241, 10.696], [2.706, 3.891, 12.588], [7.877, 6.436, 6.639], [0.592, 8.653, 8.57], [1.568, 4.167, 10.209], [10.077, 9.801, 9.053], [9.058, 0.413, 9.514], [0.479, 7.505, 11.535], [5.678, 0.649, 12.383], [7.638, 0.006, 8.814], [2.775, 8.335, 12.983], [5.007, 2.145, 12.285], [3.407, 5.007, 6.506], [8.854, 4.558, 8.434], [1.325, 6.168, 11.857], [5.357, 8.448, 5.943], [1.32, 8.604, 12.368], [4.016, 9.436, 6.285], [2.792, 1.383, 13.36], [8.147, 7.855, 5.794], [7.968, 3.675, 6.175], [6.979, 1.038, 6.467], [7.304, 10.127, 7.288], [3.398, 2.437, 12.292], [5.266, 5.795, 9.925], [7.182, 0.9, 12.749], [4.506, 4.257, 7.421], [0.11, 7.644, 7.406], [5.345, 5.358, 8.335], [3.196, 6.945, 13.718], [3.329, 9.028, 7.734], [9.567, 7.525, 5.026], [6.842, 2.643, 6.803], [8.072, 3.454, 10.67], [9.305, 10.016, 13.508], [3.714, 8.587, 11.694], [8.751, 0.733, 12.643], [3.989, 4.933, 10.428], [7.646, 8.039, 14.187], [8.926, 5.855, 10.743], [1.427, 4.583, 11.797], [9.573, 7.64, 12.369], [0.374, 5.401, 16.316], [10.233, 3.403, 24.83], [1.927, 0.716, 17.345], [6.505, 7.667, 20.768], [10.231, 10.093, 23.304], [4.982, 8.975, 23.017], [3.22, 10.306, 21.125], [5.167, 6.164, 20.656], [4.981, 6.253, 22.818], [4.982, 3.723, 23.008], [6.73, 3.404, 24.827], [10.395, 2.268, 20.388], [8.481, 8.978, 23.012], [5.124, 1.177, 17.264], [6.731, 4.842, 23.298], [10.234, 6.209, 24.77], [10.229, 0.96, 24.781], [5.521, 5.253, 18.814], [1.48, 8.973, 23.013], [10.242, 10.252, 21.151], [4.439, 7.809, 19.25], [1.481, 7.501, 24.401], [-0.017, 7.409, 20.906], [1.369, 5.955, 20.625], [8.482, 3.728, 23.015], [9.748, 1.436, 17.178], [8.561, 5.661, 19.226], [4.92, 8.123, 15.711], [6.698, 9.05, 19.313], [4.989, 1.002, 22.82], [8.481, 6.255, 22.815], [3.228, 8.649, 24.832], [1.094, 0.107, 19.025], [10.175, 4.913, 21.191], [0.966, 4.876, 18.933], [8.57, 1.112, 20.686], [1.481, 2.254, 24.406], [8.402, 6.685, 20.804], [4.981, 7.502, 24.404], [8.033, 4.55, 12.783], [5.256, 2.962, 19.786], [10.234, 4.84, 23.298], [3.232, 6.206, 24.773], [1.486, 6.25, 22.815], [10.23, 8.65, 24.828], [3.231, 10.087, 23.303], [1.549, 1.19, 20.775], [6.731, 6.21, 24.772], [6.732, 8.651, 24.83], [8.482, 1.008, 22.82], [4.648, 1.163, 20.648], [1.483, 3.721, 23.011], [6.777, 5.194, 21.256], [3.233, 3.4, 24.828], [3.232, 4.839, 23.298], [8.481, 7.505, 24.4], [4.983, 2.256, 24.402], [3.234, 0.958, 24.773], [9.46, 3.928, 19.404], [1.478, 1.001, 22.823], [3.65, 0.784, 15.845], [3.086, 6.823, 17.314], [6.732, 10.093, 23.305], [6.817, 7.311, 15.851], [6.877, 8.217, 17.577], [5.533, 0.167, 18.911], [8.482, 2.255, 24.407], [0.867, 10.07, 15.965], [7.95, 2.742, 19.924], [6.736, 0.961, 24.78], [8.602, 8.456, 19.758], [6.777, 0.064, 21.099], [0.029, 8.881, 19.586], [3.165, 7.964, 18.393], [9.359, 4.048, 14.926], [5.026, 0.01, 13.715], [9.425, 4.896, 16.24], [9.166, 3.934, 17.369], [2.972, 4.855, 15.743], [3.027, 9.297, 17.722], [3.42, 4.099, 18.418], [8.35, 0.114, 18.74], [3.058, 2.358, 20.961], [7.168, 0.992, 16.724], [1.538, 2.687, 16.935], [1.917, 4.432, 17.232], [3.949, 6.545, 15.434], [7.939, 4.916, 11.258], [10.126, 8.121, 15.019], [5.594, 5.725, 15.382], [2.797, 9.395, 14.196], [3.482, 1.387, 18.39], [3.268, 5.455, 21.088], [10.283, 9.063, 16.24], [8.542, 0.595, 17.252], [1.951, 7.675, 19.37], [-0.02, 8.322, 17.54], [4.937, 3.866, 18.607], [8.417, 6.014, 16.122], [5.439, 3.15, 17.327], [8.856, 9.768, 16.351]]}, "run_times": ["melt and quench of 2 cells with the learned potential PET-MAD, 64 runs (172 atoms): 2,113 to 5,304 s each on 4 vCPUs (AMD EPYC, Intel Xeon).", "r²SCAN relaxation, 128 runs (172 atoms): 117 to 1,075 s each on 16 vCPUs (AMD EPYC, Intel Xeon).", "HSE06 single point, 4 runs (172 atoms): 440 to 732 s each on 16 vCPUs (AMD EPYC, Intel Xeon)."]}